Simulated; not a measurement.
{"film": "Rh", "face": "Rh(111)", "precursor": "RhF6", "co_reactants": ["CH3CH2OH"], "about": "A calculated cycle of thermal atomic layer deposition (ALD), in growth on one face of the film itself, so it says nothing of nucleation on another material. Its values are calculated, and use a measurement only where they say so. The precursor and the process may never have been tried, and volatility wasn't calculated. * marks an adsorbed species, (g) a gas and (s) a solid. Formulas show which atoms are joined, and no multiple bonds.", "caveat": "In rev-vdW-DF2's tests of this slab with Cl, CO and an adatom, a finer k-mesh than the energies' moved an energy of adsorption by up to 0.01 eV (0.6%), a wider cell (where the site was the same) by 0.04 eV (2.1%), and more held layers by 0.06 eV (3.0%), where the percentages are of those energies' mean size. The clean slab has no moment in rev-vdW-DF2, but r²SCAN+rVV10 has a magnetic state that is 3 meV an atom lower, which isn't used.", "series": ["Thermal ALD on Rh(111) with CH3CH2OH, in which the metal's precursor changes", "Thermal ALD on Rh(111) from RhF6, in which the co-reactant changes", "Thermal ALD from RhF6 and CH3CH2OH, in which the film or its face changes"], "conditions": "RhF6 at 10 Pa for 2 s, then CH3CH2OH at 100 Pa for 10 s, each followed by 5 s in vacuum.", "method": {"slab": "The slab was cut from the crystal at rev-vdW-DF2's lattice (a = 3.811 Å), and is 6.6 Å thick, with its lowest 50% of atoms held.", "dft": "Plane-wave PAW DFT in our DFT code. Each adsorbed fragment and each step was calculated alone on a slab about 11 to 14 Å wide. Learned potentials proposed poses and paths, and rev-vdW-DF2 gave the structures and the adsorbates' harmonic vibrations. r²SCAN+rVV10, optB88-vdW and RPBE are single points on those. optB88-vdW is close kin to rev-vdW-DF2, so their agreement shows little. RPBE has no dispersion, and can leave a molecule unbound on those structures, which acts as a false barrier to its landing, so its kinetics means little for bulky precursors. r²SCAN+rVV10 would make this slab a magnet, so for states with a moment it ran without spin, and rev-vdW-DF2's change with spin was added. ", "network": "The steps were listed by rule: the loss of each ligand, the scissions of small fragments, chosen transfers of H and of ligands, and the ways to volatile products. A step outside that list may be faster. A metal complex or silane that any of our cycles doses is taken only in the pose in which it lands, even where a step makes it on the face. Some have a form that is lower by 0.2 to about 2 eV, so such a step can be far too slow. A larger ligand breaks down only by the one or two routes that a rough search with the learned potential PET-MAD found easiest, and takes H in one order. That choice matters: for one Ru precursor, adding other cycles' carbon fragments cut the growth 7 to 600 times, and the precursor's own deposition thousands of times.", "rates": "Harmonic transition-state theory, on the adsorbates' own modes less a saddle's lowest, with those under 50 cm⁻¹ raised to that, and ideal gases with their full entropy. There's no tunnelling, and equivalent paths count once. Diffusion and a molecule's landing in its adsorbed state are assumed to have no barrier. An atom joins or leaves a solid, with no barrier, as a bare adatom. On a flat face a lone one usually lies well above the solid, so the last ligand may leave more easily at a real step or island. A metal atom can also do so with one of the face's O, as at a kink, and in a further run with one halogen. Either can give etching, which may or may not be real. Where DFT's layers of a compound film's own elements, or of Al or Zn, gather into islands, atoms also pass straight between those and the solids, which can speed etching as well as growth, though a step's values are a lone adatom's. Other atoms first have to leave theirs.", "simulation": "Our own mean-field rate equations, with 15 sites a nm² and nothing fitted to measurements, ran from the clean face for up to 100 cycles. Residues can go on building up for thousands, so even a growth that isn't marked as still changing may later fall, or stop. By-products never return, one with a metal, Si or B but no C or H leaves no faster than its vapour pressure in that functional allows (where it isn't also a reactant, and the calculated solids and 100 Pa of O2 can make it up; RPBE's is often many powers of ten above the others', and can give false etching), and the face keeps its structure. In a cycle, residues stay on top and block the face, and a solid that their chemical potentials favour is only noted. The precursor was also run by itself, on the steps that all its cycles on this face share, and once more with its metal's carbides, nitrides, oxides and phosphides free to grow and one atomic layer of the film within reach. Any carbon of its own can also become graphite, with no barrier, in a third such run, and in no other. In those three its own O, and its N except on a nitride, are crowded as its other fragments are. No other solid has a surface of its own, so the model can miss the growth of an oxide that ends a real window. The cycles ended sooner only where they repeated exactly, or were very slow to integrate. Any others are marked as still changing if their deposit varied by over 5% plus 0.005 atoms a nm² in the last 30, unless they swing. A swing's mean can depend on the time steps. Bare foreign adatoms that are under 1e-20 a site name no solid, unless the face also holds islands of them, or bare carbon chains.", "crowding": "A fragment's binding weakens as in DFT's layers of it, or of one with the same two or more atoms other than H, and steeply beyond the densest, which a small cell can make too sharp for a large ligand. Any other, and NH3, is raised by the layer's spreading pressure times its van der Waals footprint, and if it's volatile by at most its binding. Any attraction in DFT's layers is left out, unless single atoms gather into islands. A gas with a calculated vapour pressure counts as volatile above 1e-4 Pa, a sharp switch that can itself start or stop the growth. Only this cycle's own layers lend their curves, so another cycle on this face may crowd the same fragment differently. A molecule that may lie on top of the layer takes almost no room, so one that evaporates slowly can pile up past a layer. A metal complex's saddle is raised as its reactants are, and any other by the mean of its two sides. There are no hydrogen bonds between unlike species, so NH3 and H2O are hindered too much. In 5678 of our rev-vdW-DF2 calculations of a fragment or a saddle in a layer of another, made after this rule was chosen, the mean rise was 0.52 eV, and 0.80 eV by this rule, whose mean error was 0.50 eV (77% of the rises' mean size). 40% of those layers were of O, CO, Cl or F, and 75% on pure metals. A full layer can jam, since a step's products need their whole size in it, which can give a false lack of growth. Growth can be very sensitive to those sizes: making one residue 7% smaller cut one cycle's a hundredfold, and giving fragments that differ only in H their own sizes, in place of one, moved some onsets by over 200 K, in several functionals alike. The model also assumes that H crowds only H, that bare metal atoms crowd only each other, that a co-reactant's own O, N, halogen, Si, B, Al or Zn species crowd only each other (but for O beside a halide or oxide precursor), and that all the rest crowd each other. In DFT's layers those groups do crowd each other. The assumption stands in for a real layer's defects and for reactions on top of it, so the groups' amounts can add up to more than a real face holds. One further run has a single group. Where a layer was calculated in two cells, and its lone fragment binds more strongly in the wider one than in the narrower, that gain is left out, as is any smaller repulsion."}, "checks_against_measurements": ["This model missed our pass mark against published processes (70% of each outcome right, and temperatures within 50 K, better than guessing their median and 75% in order). So did an earlier version, whose cases guided its changes. It ran at its own doses, on flat faces, and is fitted to no case, but wasn't built blind to any. Growth counted, self-limited or not, at any temperature that the paper tried, unless one foreign solid stayed favoured. The figures are rev-vdW-DF2's. Its new cases are too few for a pass. Of 6 processes that grew the metal, it grew it in 3, but all of those are just old cases with one more dose. In 6 that grew an oxide or a nitride, it grew no metal, but nothing else either. For 7 precursors, its temperatures of decomposition were a mean 219 K from the published ones (42% of the absolute temperature; +162 K with its sign), or 120 K (23%; +40 K) if their carbon can become graphite, against 85 K for guessing their median. Many of the published ones are only upper bounds, and one is disputed. On the old cases, which are no test of the changes, it grew the metal in 19 of the 24 that did (RPBE in 4, and rev-vdW-DF2 in 2 if every adsorbate crowds every other), and wrongly in 3 of the 11 that didn't. It was off by 78 K (16%; +58 K) in 18 lowest reported temperatures of growth, against 47 K for guessing, and by 267 K (50%; +255 K) in 8 of decomposition, or 126 K (24%; +37 K) with graphite, against 86 K. Temperatures outside 50 to 650 °C count as those ends, and without graphite 9 of the 15 precursors didn't decompose below 650 °C. Most of the processes that grew the metal burn the ligands of Ru, Rh or Ir, and none confirms the model's growth from a chloride, or of a silicide or an aluminide.", "Against the tabulated enthalpies of 26 whole reactions of 12 precursors (halides, carbonyls and RuO₄), for each molecule of precursor, the mean absolute error was 1.57 eV (47% of the mean size) in rev-vdW-DF2, 1.59 (47%) in r²SCAN+rVV10, 1.94 (57%) in optB88-vdW and 1.76 (52%) in RPBE. Every one was too far uphill in every method, so the methods' spread doesn't show this error. VASP repeated three of them in all but RPBE, and was a further 0.05 to 0.36 eV uphill (2% to 13% of the error). In rev-vdW-DF2, 93 differences between them of over 0.3 eV (5.1 on average) were 15% off, and 95% had the right sign. So rev-vdW-DF2 missed our pass mark (0.5 eV and 15%). For 3 that burn two precursors' ligands, the mean absolute error was 5.53 eV (8.9% of the mean size) in rev-vdW-DF2, 4.46 (7.1%) in r²SCAN+rVV10, 5.67 (9.1%) in optB88-vdW and 4.88 (7.8%) in RPBE. So rev-vdW-DF2 missed our pass mark (the same).", "Against 15 barriers of small molecules on Ru, Rh, Ir and NiAl, derived from measurements (three are those of functionals that match molecular beams, one of them RPBE), the mean absolute error was 0.41 eV (46% of the mean size) in rev-vdW-DF2, 0.50 (55%) in r²SCAN+rVV10, 0.35 (39%) in optB88-vdW and 0.16 (18%) in RPBE. On average rev-vdW-DF2 put the 7 from the gas 0.56 eV (77%) too low, the 5 splittings on the surface 0.29 eV (31%) too low and the 3 recombinations 0.28 eV (22%) too high. In rev-vdW-DF2, 29 differences between them of over 0.2 eV (0.87 on average) were 58% off, and 86% had the right sign. So rev-vdW-DF2 missed our pass mark (0.2 eV and 25%, with differences under 50% off and 85% right in sign). RPBE met it. Trends between faces are barely tested. No measured case had a halogen, a precursor or a large ligand, or was on Mo or a silicide.", "Against 9 binding energies of H, O and small molecules on Ru, Rh and Ir, derived from measurements, the mean absolute error was 0.33 eV (29% of the mean size) in rev-vdW-DF2, 0.49 (43%) in r²SCAN+rVV10, 0.33 (29%) in optB88-vdW and 0.29 (25%) in RPBE. In rev-vdW-DF2, all of them were too strong. RPBE's error is mostly that of NH₃ and two alkanes, which it binds too weakly or not at all. In rev-vdW-DF2, 7 differences between them of over 0.2 eV (0.61 on average) were 25% off, and 100% had the right sign. So rev-vdW-DF2 missed our pass mark (0.2 eV and 25%, with differences under 50% off and 85% right in sign). Trends between faces are barely tested. No measured case had a halogen, a precursor or a large ligand, or was on Mo or a compound."], "this_network": {"fragments": 54, "steps": {"with a saddle": 79, "with no saddle on their lowest proposed path": 2, "with an estimated top": 1, "dropped, since a fragment of theirs falls apart by itself": 1, "left out for want of a value": 1}, "layers": 11, "left_out": ["RhF6* + H* → RhF5* + HF*"]}, "how_steps_are_given": "Each functional's list is the reaction energy and the barrier (electronic, in eV), and log10 of the rate constant per second at 200, 300 and 400 °C. All are for the bare face, and count from reactants that lie apart, so crowding changes them. A rate is the constant times each reactant's coverage, and a landing's is for one site at its dose's pressure. The bonds and the prefactor are rev-vdW-DF2's, and the prefactor goes with the electronic barrier at 300 °C. The lists of fastest steps rank only scissions, chosen transfers and desorption, and not additions or most other reverse steps, which may be faster.", "cycle": {"simulation": "rev-vdW-DF2's at 125 °C", "outcome": "self-limited growth", "its last cycle's balance for each Rh atom, to two figures, without traces but with side reactions, which an endless supply of gas can make huge": "2.5 RhF6(g) + 8.9 CH3CH2OH(g) → Rh(s) + 0.11 RhF5(g) + 1.4 RhF4(g) + 7.1 CH3CHO(g) + 0.89 C2H2(g) + 1.8 CO(g) + 7.1 H2(g) + 8.9 HF(g)", "doubt": "For its gases to leave at 125 °C, the model's crowding has to weaken their binding: RhF4's by at least 2.4 eV and C2H2's by at least 1.4 eV. On a real face they may stay, or react in another way.", "route": "One closed route along that cycle's net flows, for one unit of Rh. Others run beside it, so its net reaction needn't be the balance.", "net": {"reaction": "RhF6(g) + 3 CH3CH2OH(g) → Rh(s) + 3 CH3CHO(g) + 6 HF(g)", "electronic energy, and free energy at 200, 300 and 400 °C with each gas at 1 bar, in eV": {"rev-vdW-DF2": [-4.65, -8.58, -9.31, -10.04], "r²SCAN+rVV10": [-4.22, -8.15, -8.87, -9.61], "optB88-vdW": [-4.42, -8.35, -9.08, -9.81], "RPBE": [-5.03, -8.96, -9.69, -10.42]}, "agreement": "The functionals agree on the sign at 300 °C, where they differ by up to 0.82 eV, or 9% of its mean size.", "by_other_methods": {"about": "Enthalpy at 298 K, partly from measurement. The gases and the solid's free atoms are in each method, in Gaussians, with rev-vdW-DF2's vibrations. The atoms condense by their elements' measured enthalpies of sublimation (CRC Handbook, 2000), and a compound forms from its elements in rev-vdW-DF2. It has no spin–orbit coupling, whose lowering of a heavy atom would put deposition further downhill. No rate or simulation uses it. Against the tabulated enthalpies of 12 reductions of gaseous halides and oxides by H₂, the mean absolute error was 0.46 eV (20% of the mean size) in ωB97M-V, 0.55 (23%) in ωB97M(2) and 0.35 (15%) in CCSD(T). So ωB97M-V missed our pass mark (0.5 eV and 15%). On the 26 reactions by which the slabs' methods were checked, the mean absolute error was 0.72 eV (21% of the mean size) in ωB97M-V, 0.85 (25%) in ωB97M(2) and 0.32 (9.4%) in CCSD(T). On the 3 that burn ligands, the mean absolute error was 1.68 eV (2.7% of the mean size) in ωB97M-V, 1.68 (2.7%) in ωB97M(2) and 0.32 (2.1%) in CCSD(T) (on the 1 that gave a value). No scored case had Rh or Ir.", "enthalpy_at_25_°C_eV": {"CCSD(T)": -8.51, "ωB97M-V": -8.27, "ωB97M(2)": -7.52}}}, "doses": [{"dose": "RhF6", "sum": "RhF6(g) → RhF6*", "steps": [{"step": "RhF6(g) → RhF6*", "rev-vdW-DF2": [-4.08, 0.0, 3.7, 3.7, 3.7], "r²SCAN+rVV10": [-4.72, 0.0, 3.7, 3.7, 3.7], "optB88-vdW": [-4.31, 0.0, 3.7, 3.7, 3.7], "RPBE": [-3.06, 0.0, 3.7, 3.7, 3.7]}]}, {"dose": "CH3CH2OH", "sum": "RhF6* + 3 CH3CH2OH(g) → Rh(s) + 3 CH3CHO(g) + 6 HF(g)", "steps": [{"step": "RhF6* → RhF5* + F*", "rev-vdW-DF2": [-1.2, 0.32, 9.7, 10.2, 10.6], "r²SCAN+rVV10": [-1.62, 0.07, 12.3, 12.4, 12.4], "optB88-vdW": [-1.16, 0.3, 9.9, 10.4, 10.8], "RPBE": [-0.67, 0.77, 4.9, 6.2, 7.2], "bonds_at_the_saddle": "Rh–F 2.43 Å", "log10_prefactor": 13.0}, {"step": "RhF5* → RhF4* + F*", "rev-vdW-DF2": [-0.68, 0.43, 9.1, 9.8, 10.4], "r²SCAN+rVV10": [-0.82, 0.48, 8.5, 9.4, 10.0], "optB88-vdW": [-0.74, 0.42, 9.2, 10.0, 10.5], "RPBE": [-0.53, 0.44, 9.0, 9.8, 10.4], "bonds_at_the_saddle": "Rh–F 2.49 Å", "log10_prefactor": 13.7}, {"step": "RhF4* → RhF3* + F*", "rev-vdW-DF2": [0.14, 0.63, 6.8, 7.9, 8.7], "r²SCAN+rVV10": [0.33, 0.85, 4.5, 6.0, 7.1], "optB88-vdW": [0.23, 0.69, 6.1, 7.4, 8.3], "RPBE": [0.0, 0.45, 8.6, 9.5, 10.1], "bonds_at_the_saddle": "Rh–F 2.50 Å", "log10_prefactor": 13.5}, {"step": "CH3CH2OH(g) → CH3CH2OH*", "times": "3", "rev-vdW-DF2": [-0.75, 0.0, 5.1, 5.0, 5.0], "r²SCAN+rVV10": [-0.95, 0.0, 5.1, 5.0, 5.0], "optB88-vdW": [-0.81, 0.0, 5.1, 5.0, 5.0], "RPBE": [0.05, 0.05, 0.6, 0.9, 1.2]}, {"step": "RhF3* → RhF2* + F*", "rev-vdW-DF2": [-0.05, 0.5, 7.3, 8.3, 8.9], "r²SCAN+rVV10": [-0.18, 0.47, 7.7, 8.5, 9.1], "optB88-vdW": [-0.08, 0.46, 7.8, 8.6, 9.2], "RPBE": [0.1, 0.57, 6.6, 7.6, 8.4], "bonds_at_the_saddle": "Rh–F 1.99 Å", "log10_prefactor": 12.6}, {"step": "RhF2* → RhF* + F*", "note": "Its lowest proposed path had no saddle. Any further barrier is the height of a pose on that path over the lowest one.", "rev-vdW-DF2": [0.21, 0.4, 9.6, 10.4, 10.9], "r²SCAN+rVV10": [0.34, 0.61, 7.4, 8.5, 9.3], "optB88-vdW": [0.28, 0.46, 9.0, 9.9, 10.4], "RPBE": [0.1, 0.21, 11.7, 12.0, 12.3], "log10_prefactor": 13.9}, {"step": "RhF* → Rh* + F*", "rev-vdW-DF2": [0.64, 0.75, 4.7, 6.1, 7.0], "r²SCAN+rVV10": [0.53, 0.7, 5.2, 6.5, 7.4], "optB88-vdW": [0.6, 0.69, 5.3, 6.6, 7.5], "RPBE": [0.81, 0.83, 3.8, 5.3, 6.4], "bonds_at_the_saddle": "Rh–F 3.62 Å", "log10_prefactor": 12.7}, {"step": "CH3CH2OH* + F* → CH3CH2O* + HF*", "times": "3", "rev-vdW-DF2": [-0.03, 0.05, 13.0, 13.1, 13.1], "r²SCAN+rVV10": [0.12, 0.18, 11.6, 11.9, 12.2], "optB88-vdW": [0.01, 0.07, 12.9, 13.0, 13.0], "RPBE": [-0.15, 0.0, 13.0, 13.1, 13.1], "bonds_at_the_saddle": "O–H 2.09 Å, H–F 0.95 Å", "log10_prefactor": 13.6}, {"step": "CH3CH2O* → CH3CHO* + H*", "times": "3", "rev-vdW-DF2": [-0.16, 0.58, 8.0, 8.8, 9.4], "r²SCAN+rVV10": [-0.23, 0.56, 8.2, 9.0, 9.6], "optB88-vdW": [-0.08, 0.66, 7.1, 8.1, 8.8], "RPBE": [0.02, 0.7, 6.7, 7.8, 8.5], "bonds_at_the_saddle": "C–H 1.50 Å", "log10_prefactor": 13.9}, {"step": "CH3CHO* → CH3CHO(g)", "times": "3", "rev-vdW-DF2": [1.0, 1.0, 7.9, 9.6, 10.7], "r²SCAN+rVV10": [1.28, 1.28, 4.9, 7.1, 8.7], "optB88-vdW": [1.0, 1.0, 7.8, 9.5, 10.7], "RPBE": [-0.02, 0.0, 13.0, 13.1, 13.1], "log10_prefactor": 18.4}, {"step": "F* + H* → HF*", "times": "3", "rev-vdW-DF2": [0.21, 0.78, 6.0, 7.4, 8.3], "r²SCAN+rVV10": [0.47, 0.97, 3.9, 5.6, 6.9], "optB88-vdW": [0.2, 0.79, 5.9, 7.3, 8.3], "RPBE": [-0.13, 0.68, 7.0, 8.2, 9.0], "bonds_at_the_saddle": "F–H 1.39 Å", "log10_prefactor": 14.2}, {"step": "HF* → HF(g)", "times": "6", "rev-vdW-DF2": [0.19, 0.19, 11.6, 11.8, 12.0], "r²SCAN+rVV10": [0.25, 0.25, 11.0, 11.3, 11.5], "optB88-vdW": [0.21, 0.21, 11.4, 11.6, 11.8], "RPBE": [0.05, 0.05, 13.0, 13.0, 13.0], "log10_prefactor": 13.5}, {"step": "Rh* → Rh(s)", "reaction_energy_eV": {"rev-vdW-DF2": -1.55, "r²SCAN+rVV10": -1.62, "optB88-vdW": -1.47, "RPBE": -1.36}}]}]}, "competing_reactions": {"fastest_steps_of_each_reactant_and_ligand": {"RhF6*": [{"step": "RhF6* → RhF5* + F*", "values": "as above"}, {"step": "RhF6* → RhF6(g)", "rev-vdW-DF2": [4.08, 4.08, -26.9, -19.5, -14.4], "r²SCAN+rVV10": [4.72, 4.72, -33.8, -25.2, -19.2], "optB88-vdW": [4.31, 4.31, -29.3, -21.5, -16.0], "RPBE": [3.06, 3.06, -16.1, -10.6, -6.7], "log10_prefactor": 16.3}], "CH3CH2OH*": [{"step": "CH3CH2OH* + F* → CH3CH2O* + HF*", "values": "as above"}, {"step": "CH3CH2OH* → CH3CH2OH(g)", "rev-vdW-DF2": [0.75, 0.75, 8.9, 10.1, 11.0], "r²SCAN+rVV10": [0.95, 0.95, 6.8, 8.4, 9.5], "optB88-vdW": [0.81, 0.81, 8.3, 9.6, 10.5], "RPBE": [-0.05, 0.0, 13.0, 13.1, 13.1], "log10_prefactor": 16.8}, {"step": "CH3CH2OH* → CH3CHOH* + H*", "rev-vdW-DF2": [-0.14, 0.68, 7.4, 8.4, 9.1], "r²SCAN+rVV10": [-0.23, 0.71, 7.0, 8.1, 8.8], "optB88-vdW": [-0.05, 0.77, 6.4, 7.6, 8.4], "RPBE": [0.11, 0.73, 6.8, 7.9, 8.7], "bonds_at_the_saddle": "C–H 1.54 Å", "log10_prefactor": 14.3}]}, "the_precursor_alone": {"about": "One dose and purge of the precursor on the clean face at 400 °C, in rev-vdW-DF2's simulation.", "gases_given_off_less_taken_up_per_nm2": {"RhF6(g)": -11, "RhF5(g)": 5.4, "RhF4(g)": 4.5, "F2(g)": 2.7, "F(g)": 0.16}, "left_on_each_nm2": {"F*": 14}, "doubt": "For its gases to leave at 400 °C, the model's crowding has to weaken their binding: RhF5's by at least 2.1 eV, RhF4's by at least 1.4 eV and F2's by at least 3.0 eV. On a real face they may stay, or react in another way.", "one_of_its_routes": "RhF6(g) → RhF5(g) + F*", "steps": [{"step": "RhF6(g) → RhF6*", "values": "as above"}, {"step": "RhF6* → RhF5* + F*", "values": "as above"}, {"step": "RhF5* → RhF5(g)", "rev-vdW-DF2": [4.71, 4.71, -31.2, -22.6, -16.6], "r²SCAN+rVV10": [5.53, 5.53, -40.0, -29.8, -22.8], "optB88-vdW": [4.84, 4.84, -32.6, -23.8, -17.6], "RPBE": [3.22, 3.22, -15.3, -9.5, -5.4], "log10_prefactor": 18.8}]}, "by_thermodynamics": {"about": "Each reactant's most favourable overall reaction by itself or with the film, whatever its rate, among the calculated solids and this network's gases, by rev-vdW-DF2's free energy at 300 °C.", "RhF6": {"reaction": "Rh(s) + RhF6(g) → 2 RhF3(s)", "electronic energy, and free energy at 200, 300 and 400 °C with each gas at 1 bar, in eV": {"rev-vdW-DF2": [-3.86, -2.72, -2.49, -2.27], "r²SCAN+rVV10": [-5.12, -3.97, -3.75, -3.53], "optB88-vdW": [-4.48, -3.33, -3.11, -2.88], "RPBE": [-2.43, -1.28, -1.06, -0.84]}, "agreement": "The functionals agree on the sign at 300 °C, where they differ by up to 2.69 eV, or 103% of its mean size."}, "CH3CH2OH": {"reaction": "CH3CH2OH(g) → 1/2 CO2(g) + 3/2 CH4(g)", "electronic energy, and free energy at 200, 300 and 400 °C with each gas at 1 bar, in eV": {"rev-vdW-DF2": [-0.68, -1.36, -1.48, -1.6], "r²SCAN+rVV10": [-0.68, -1.36, -1.48, -1.6], "optB88-vdW": [-0.71, -1.4, -1.52, -1.63], "RPBE": [-0.92, -1.61, -1.72, -1.84]}, "agreement": "The functionals agree on the sign at 300 °C, where they differ by up to 0.24 eV, or 15% of its mean size."}}, "decomposition_in_the_gas": {"method": "Single points in Gaussian bases in our DFT code, on PBE0-D3(BJ) structures, for the single steps that a search with the learned potential OrbMol-v2 found likeliest. Saddles have transition-state theory's rates, and bonds that break without one a ceiling, from rejoining at every collision. The rates are for 10 Pa of the vapour in 100 Pa of N2, and are forward ones alone, so less is lost where the products rejoin. Surfaces, chains and routes of several steps aren't counted, and can be far faster. Against 5 measured rates of silanes' and aluminium alkyls' eliminations at high pressure, the rates were off by a mean factor of 18.1 in ωB97M-V, 19.8 in PBE0-D3(BJ) and 86.0 in r²SCAN-D4. As free-energy barriers, in ωB97M-V, 8 differences between them of over 0.2 eV (0.68 on average) were 29% off, and 100% had the right sign. So ωB97M-V missed our pass mark (tenfold, with differences under 50% off and 85% right in sign). No transition metal's rate was checked, nor the slowing at low pressure. These rates aren't in the simulation.", "RhF6": {"fastest_at_400_°C": "RhF6 → RhF5 + F", "doubts": ["The total lacks RhF6 → RhF4 + F2, which has no rate but may be faster."], "log10 of a ceiling on the calculated channels' forward rate per second at 200, 300 and 400 °C": {"ωB97M-V": [-1.2, 1.2, 2.8], "PBE0-D3(BJ)": [-3.8, -0.8, 1.2], "r²SCAN-D4": [-11.2, -6.3, -3.1], "ωB97M(2)": [-4.0, -0.9, 1.1], "CCSD(T)": [-1.9, 0.7, 2.3]}}, "CH3CH2OH": {"fastest_at_400_°C": "CH3CH2OH → C2H4 + H2O", "log10 of the calculated channels' forward rate per second at 200, 300 and 400 °C": {"ωB97M-V": [-16.4, -11.2, -7.5], "PBE0-D3(BJ)": [-16.1, -10.9, -7.2], "r²SCAN-D4": [-14.7, -9.7, -6.2], "ωB97M(2)": [-16.9, -11.6, -7.8], "CCSD(T)": [-17.1, -11.8, -7.9]}}}}, "simulated_growth": {"about": "Simulated every 25 °C. Growth is the metal's atoms a nm² in the last cycle, and counts from 0.15. It's unlimited, as in chemical vapour deposition, if it's over 30 or if a dose of the precursor by itself still deposits over a quarter as much after 200 to 1,900 s of it, on the shared steps, which lack any traps or routes that this cycle's add. That deposit may then still be changing, by tenfold or more. What one reactant deposits otherwise is named at about that share, and etching is a net loss of the metal. Such rates assume an endless supply of gas. Self-limited growth needn't be saturated, since the cycle may clear the residues that stop a reactant by itself. A window is where growth is self-limited, the metal's share of the deposit is within 9 at.% of the film's, the precursor doesn't go on depositing with its residues, and no foreign solid is named. One is named only if it's favoured at the end of every dose (in unlimited growth, of the precursor's), among the elements and the incomplete set of compounds, nearly all binary, that were calculated. The face also has to hold over one atom a nm² of each of its foreign elements, even if only in whole ligands, so a solid may be favoured within a window too. Of several, the one that gains most for each of its atoms is named, though another may be more stable. All four functionals put every checked deposition from a halide, a carbonyl or RuO4 too far uphill, by about half of its enthalpy's mean size, so a lack of growth, or etching, may be false even where they agree.", "doubt": "RhF4 or RhF5 leaves as fast as its vapour pressure in the model allows at 75 to 125 °C in rev-vdW-DF2; 150 to 200 °C in r²SCAN+rVV10; 125 to 175 °C in optB88-vdW. That rate is an upper bound, and the pressure can be several powers of ten off, so any etching, onset or end of growth there is unsure. Up to 400 °C the film is etched as RhF4 in only some functionals (350 to 375 °C in RPBE), so that may be their error. Up to 400 °C the film is etched as RhF5 in only some functionals (400 °C in RPBE), so that may be their error. Near or below the simulated amounts of F*, DFT's layers rebuild the face or react, so their saturation is unsure, and a real face may go on reacting.", "rev-vdW-DF2": {"outcomes": {"50 to 100 °C": "no growth of Rh, with solid RhF3 favoured", "125 °C": "self-limited growth", "150 °C": "no growth of Rh", "175 to 300 °C": "no growth of Rh, with solid RhF3 favoured", "325 to 525 °C": "no growth of Rh, with solid C favoured", "550 to 650 °C": "etching, with solid C favoured"}, "°C": [100, 150, 200, 250, 300, 350, 400], "Rh in a cycle": [0, 0, 0, 0, 0, 0, 0], "Rh from the precursor alone": [0, 0, 0, 0, 0, 0, 0], "at_100_°C_where_the_cycles_give_no_growth": {"left_on_each_nm2": {"RhF5*": 3.6, "RhF4*": 0.18}}}, "r²SCAN+rVV10": {"°C": [100, 150, 200, 250, 300, 350, 400], "Rh in a cycle": [0, 0, 0, 0, 0, 0], "Rh from the precursor alone": [0, 0, 0, 0, 0, 0, 0]}, "optB88-vdW": {"outcomes": {"50 to 150 °C": "no growth of Rh, with solid RhF3 favoured", "175 °C": "self-limited growth", "200 to 325 °C": "no growth of Rh, with solid RhF3 favoured", "350 to 500 °C": "no growth of Rh, with solid C favoured", "525 to 650 °C": "etching, with solid C favoured"}, "°C": [100, 150, 200, 250, 300, 350, 400], "Rh in a cycle": [0, 0, 0, 0, 0, 0, 0], "Rh from the precursor alone": [0, 0, 0, 0, 0, 0, 0], "at_150_°C_where_the_cycles_give_no_growth": {"left_on_each_nm2": {"RhF6*": 2.0, "RhF5*": 1.7, "F*": 0.45}}}, "RPBE": {"outcomes": {"50 to 75 °C": "no growth of Rh", "100 to 275 °C": "no growth of Rh, with solid RhF3 favoured", "300 to 325 °C": "self-limited growth", "350 to 375 °C": "etching", "400 to 650 °C": "etching, with solid C favoured"}, "°C": [100, 150, 200, 250, 300, 350, 400], "Rh in a cycle": [0, 0, 0, 0, 0.29, -1.2, -1.4], "Rh from the precursor alone": [0, 0, 0, 0, 0, -1.6, -1.9], "still_changing_in_the_last_cycle": "325 °C", "at_275_°C_where_the_cycles_give_no_growth": {"left_on_each_nm2": {"F*": 12}, "most_limiting_step": "CH3CH2OH* + F* → CH3CH2O* + HF*, in the dose and purge of CH3CH2OH. Its barrier on the bare face is 0.00 eV. Made ten times faster both ways, it raises the growth a few cycles later from -8.6e-06 to 0.24, the most of 16 tried that pile up no residue. Over the last 20 of 200 more cycles the mean growth is 0.21 with that haste, and -8.6e-06 without."}}, "rev-vdW-DF2, if every adsorbate crowds every other": {"50 to 100 °C": "no growth of Rh, with solid RhF3 favoured", "125 °C": "self-limited growth", "150 °C": "no growth of Rh", "175 to 300 °C": "no growth of Rh, with solid RhF3 favoured", "325 to 525 °C": "no growth of Rh, with solid C favoured", "550 to 650 °C": "etching, with solid C favoured"}, "rev-vdW-DF2, if a metal atom can join or leave the film with one halogen, as at a kink": {"50 to 100 °C": "no growth of Rh, with solid RhF3 favoured", "125 °C": "self-limited growth", "150 °C": "no growth of Rh", "175 to 300 °C": "no growth of Rh, with solid RhF3 favoured", "325 to 375 °C": "no growth of Rh, with solid C favoured", "400 to 650 °C": "etching, with solid C favoured"}}, "one_simulated_cycle": {"about": "Cycle 12 of rev-vdW-DF2's simulation at 125 °C, on each nm². Only the largest amounts are given.", "doses": [{"dose": "RhF6", "gases_given_off_less_taken_up": {"RhF6(g)": -5.4, "CO(g)": 3.9, "RhF4(g)": 3.0, "C2H2(g)": 1.9, "HF(g)": 0.46, "RhF5(g)": 0.24}, "left_after_its_purge": {"F*": 6.0, "RhF6*": 2.0, "CHC*": 0.19, "RhF5*": 0.17, "CCO*": 0.069}}, {"dose": "CH3CH2OH", "gases_given_off_less_taken_up": {"CH3CH2OH(g)": -19, "HF(g)": 19, "CH3CHO(g)": 16, "H2(g)": 16}, "left_after_its_purge": {"CO*": 3.9, "CH*": 3.9, "CH3C*": 0.2, "CCO*": 0.066}}]}, "simulated_window_up_to_400_°C": {"rev-vdW-DF2": "125 °C", "optB88-vdW": "175 °C", "RPBE": "300 to 325 °C", "rev-vdW-DF2, if every adsorbate crowds every other": "125 °C", "rev-vdW-DF2, if the steps whose tops weren't found have no barrier": "125 °C", "rev-vdW-DF2, if a metal atom can join or leave the film with one halogen, as at a kink": "125 °C", "caveat": "Within rev-vdW-DF2's window, a long dose of the precursor by itself favours solid RhF3. It might go on decomposing on that solid, which the model can't show, so a real window may end far lower.", "solids_within_a_cycle": "At 125 °C rev-vdW-DF2 favours solid RhF3 after RhF6, by 0.58 eV an atom; and C after CH3CH2OH, by 0.79 eV an atom. The model keeps such atoms on top, for another dose to remove, so a real film may be less pure, or that solid.", "self-limited growth, without the window's other conditions": {"rev-vdW-DF2": "125 °C", "optB88-vdW": "175 °C", "RPBE": "300 to 325 °C"}}}